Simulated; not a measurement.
{"formula": "LaB6", "space_group": "Pm-3m", "property": "relaxed structure and ground state", "method": {"name": "PBE+D3", "program": "dft", "in_general": "The crystal is relaxed with density functional theory in a plane-wave PAW code, using PBE+D3, with spin. That is PBE, a GGA functional, with the D3(BJ) correction for dispersion forces. DFT starts from a learned potential's guess (PET-MAD or PET-OMat) where that lies near the starting structure, and from the starting structure too where the guess goes far. A few collinear magnetic orders are tried wherever a moment survives, and the relaxation keeps the starting symmetry unless such an order lowers it. All this is at 0 K, for perfectly ordered crystals, without zero-point energy, spin–orbit coupling or a Hubbard U."}, "structure": {"cell": {"a": 4.123}, "sites": [["La", "1a", 0, 0, 0], ["B", "6f", 0.1995, 0.5, 0.5]], "relaxed_in": "PBE+D3", "starting_structure": "a measured one from the Crystallography Open Database", "before_relaxation": {"space_group": "Pm-3m", "cell": {"a": 4.157}, "sites": [["La", "1a", 0, 0, 0], ["B", "6f", 0.1985, 0.5, 0.5]]}}, "values": {"volume_Å3_per_atom": 10.02, "density_g_per_cm3": 4.83, "formation_energy_eV_per_atom": -0.583, "band_gap_eV": 0.0, "magnetic_order": "none"}, "measured": ["Measured at an unlisted temperature: a = 4.157 Å (source paper unknown; COD 2104747). The relaxed volume is 2.4% smaller. In the measured cell, the relaxed fractional coordinates put every atom within 0.01 Å of its measured place."], "notes_on_the_results": {"notes": ["Relaxed LaB₆: space group Pm-3m, 7 atoms in the primitive cell, 10.02 Å³ per atom, 4.83 g/cm³", "Neighbours: La has 24 B at 3.03 Å. B has 5 B (1 at 1.65 and 4 at 1.75 Å) and 4 La at 3.03 Å.", "Formation energy: −0.583 eV per atom, from double hcp La (space group P6_3/mmc) and α-rhombohedral B (space group R-3m).", "Magnetism: no moments survive from a start with parallel spins.", "Band gap (PBE+D3): none, so it is a metal. The density of states at the Fermi level, averaged over about 0.1 eV, is 0.12 per eV per atom."]}, "run_times": {"this_calculation": ["PBE+D3 single point, 4 runs (7 atoms): from 1 s (128 k-points, spin-polarised) to 2 s (500 k-points, spin-polarised, light settings) on 4 vCPUs (AMD EPYC), summing to 5 s.", "PBE+D3 relaxation (7 atoms, 500 k-points, 5 steps): 3 s on 4 vCPUs (AMD EPYC).", "PBE+D3 single point with band energies (7 atoms, 686 k-points, bands at 118 k-points): 2 s on 4 vCPUs (AMD EPYC).", "s-dftd3, D3 dispersion energies at several volumes (7 atoms): 1 s on 4 vCPUs (AMD EPYC).", "Together these used 44 vCPU-seconds."]}}